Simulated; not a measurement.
{"material": "amorphous Ge₃₂Se₄₄S₂₄", "nominal_atomic_percent": {"Ge": 32.0, "S": 24.0, "Se": 44.0}, "how_its_cells_were_made": "A learned potential (a NEP) cooled 6 melts of about 100 atoms (starting temperature 1200 K) at 0.7 K/ps, under 0.3 GPa, and another, PET-MAD, annealed them. VASP, in r²SCAN+rVV10 without spin, then relaxed each glass's atoms and volume at 0 K. The melts were cooled under a load, which was chosen to bring six trial glasses near their measured densities. So fast a quench leaves more disorder than a real glass has, and the composition may really crystallise or unmix.", "cell": "Number 2 of 6. One cell's values scatter about the glass's.", "atoms_in_the_cell": {"Ge": 32, "S": 24, "Se": 44}, "structure": {"method": "A learned potential's quench, last relaxed in r²SCAN+rVV10 by our DFT code.", "cubic_cell_side_angstrom": 14.417, "positions_angstrom": {"Ge": [[5.75, 10.77, 2.07], [1.13, 13.71, 1.19], [14.08, 5.89, 2.31], [6.48, 8.53, 9.92], [0.9, 0.74, 4.42], [7.14, 13.55, 7.63], [7.39, 1.61, 9.29], [8.76, 7.05, 12.07], [5.72, 4.0, 6.82], [7.87, 12.76, 4.29], [8.45, 1.8, 3.57], [13.12, 12.59, 9.79], [2.76, 7.16, 1.17], [2.19, 3.14, 12.33], [10.44, 9.08, 0.02], [4.78, 2.49, 13.53], [10.63, 10.6, 3.49], [12.75, 6.07, 5.02], [1.34, 13.49, 12.03], [11.78, 5.68, 7.93], [2.57, 1.95, 6.6], [12.92, 13.31, 2.42], [4.25, 7.17, 8.42], [10.72, 4.65, 10.57], [14.04, 8.15, 13.99], [6.8, 9.6, 13.17], [10.0, 11.66, 8.53], [2.12, 6.88, 11.6], [7.04, 1.99, 0.94], [2.5, 9.87, 3.78], [12.24, 11.02, 6.86], [0.98, 0.9, 9.57]], "S": [[9.35, 14.4, 4.54], [6.96, 7.39, 13.34], [8.68, 0.75, 7.67], [0.31, 12.0, 2.37], [5.83, 10.2, 11.24], [13.26, 6.15, 0.26], [7.81, 11.61, 8.57], [5.34, 6.62, 10.29], [4.19, 2.82, 11.39], [2.21, 0.63, 2.6], [11.09, 12.94, 7.06], [11.81, 6.54, 10.0], [2.75, 2.77, 0.02], [10.76, 9.67, 7.84], [13.74, 7.59, 3.71], [6.31, 1.71, 3.04], [5.14, 10.48, 14.36], [8.67, 4.9, 11.51], [13.91, 12.3, 11.89], [6.27, 3.87, 0.01], [6.13, 13.08, 5.67], [10.54, 7.1, 13.39], [0.24, 8.2, 11.9], [1.98, 14.24, 6.19]], "Se": [[6.81, 3.89, 8.93], [12.58, 10.04, 14.25], [8.83, 8.31, 10.07], [1.44, 8.48, 6.67], [13.26, 0.36, 8.78], [1.93, 5.28, 2.39], [10.91, 12.21, 10.62], [6.37, 8.6, 2.86], [12.75, 10.43, 4.64], [1.96, 2.85, 8.73], [8.94, 10.64, 13.43], [10.82, 12.38, 1.92], [13.95, 5.57, 7.02], [7.1, 4.92, 5.08], [12.68, 4.31, 3.4], [2.95, 10.24, 6.12], [0.73, 4.77, 11.65], [14.14, 11.04, 8.28], [8.87, 10.78, 5.09], [9.0, 3.56, 5.1], [13.0, 0.18, 4.41], [2.64, 13.01, 13.91], [0.49, 1.38, 11.94], [10.74, 3.61, 8.45], [7.41, 12.48, 1.99], [4.84, 1.97, 6.0], [10.66, 1.28, 11.07], [2.07, 7.95, 8.96], [5.59, 0.05, 9.17], [2.43, 13.45, 9.94], [9.98, 8.61, 2.32], [1.2, 8.94, 1.14], [8.34, 1.26, 11.49], [5.84, 0.43, 14.03], [5.71, 8.93, 7.74], [11.67, 3.12, 12.12], [3.95, 11.77, 3.13], [3.71, 6.71, 13.53], [13.48, 0.26, 0.54], [3.85, 5.48, 6.79], [4.19, 7.8, 3.15], [1.1, 3.0, 5.08], [9.35, 2.01, 1.35], [10.72, 6.71, 6.04]]}}, "density": {"method": "The volume that VASP's r²SCAN+rVV10 gave after the learned potential's quench.", "known_error": "It was about 4% under the measured density in 32 chalcogenide glasses and films.", "g_per_cm3": 3.64}, "thermal_conductivity": {"method": "Calculated by the harmonic theory of Allen and Feldman, in r²SCAN+rVV10 without spin, by our plane-wave PAW DFT code. That relaxed the cell's atoms again at its volume, to 0.003 eV/Å, and found its force constants by perturbation theory, at 300 eV and Γ. They were interpolated to 4×4×4 wavevectors, with the long-ranged forces of the Born charges. A mode's diffusivity sums its couplings to the others by the heat flux, and we gave that sum's delta function a Gaussian's standard deviation of 0.5 meV, which is four spacings of the lower half of the modes. The modes have Bose–Einstein statistics, and the structure is frozen at every temperature. Anharmonicity, the long free paths of sound waves, any electrons' heat and a film's interfaces are left out.", "known_error": "It usually reads low, and it failed its check on changes. For about 35 chalcogenide glasses and films at room temperature, it gave a median of about 0.75 of the measured value, and 0.6 to 1.15 for eight in ten. Most bulk selenides read about 0.7, as did Ge₂Sb₂Te₅, the best-measured film, while one laboratory's films and two Te-rich glasses mostly read high. It followed the changes among bulk Ge–Ga–Se glasses, but among like tellurides it did worse than assuming none. Other temperatures are unchecked, and many such glasses soften or crystallise below 600 K.", "at_300_k_w_per_m_k": 0.156, "along_x_y_and_z_at_300_k_w_per_m_k": [0.152, 0.115, 0.202], "by_temperature_w_per_m_k": {"100 K": 0.136, "150 K": 0.147, "200 K": 0.152, "250 K": 0.155, "300 K": 0.156, "400 K": 0.158, "500 K": 0.159, "600 K": 0.159}}, "dielectric_response": {"method": "Perturbation theory in r²SCAN+rVV10 by our DFT code, on one shifted k-point, with the ions' part from the harmonic modes at Γ. One soft mode can dominate that part in a cell.", "known_error": "These weren't checked against measurements, and defect levels in a quenched cell's gap can inflate them. In 99 chalcogenide cells the electronic constant was a median 6% above that of a method in VASP, and the static one 9%.", "electronic_dielectric_constant": 5.51, "static_dielectric_constant": 7.6, "mean_born_charges_e": {"Ge": 2.39, "S": -1.36, "Se": -0.99}}, "run_times": ["r²SCAN+rVV10 relaxation, perturbation theory with a field and Allen–Feldman sums in our DFT code (100 atoms): 931 s on 16 vCPUs (AMD EPYC)."]}